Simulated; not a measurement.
{"formula": "IrPt2Ge4", "space_group": "C2/m", "property": "orbital make-up of the electronic states", "method": {"name": "r²SCAN, with Löwdin's projections of the states", "program": "our DFT code", "known_error": "In our tests on 61 crystals, our DFT code and VASP agreed within 0.05 eV on a centre and 1 point on a share nine times in ten, but another choice of orbitals often changes a share by 10 to 60% of itself, and typically moves a centre by 0.1 eV, or by 0.3 for an early metal's d and 0.7 for a metal's p."}, "notes": ["Our DFT code projects the states on free atoms' orbitals, made orthogonal by Löwdin's method, and our own script averages over energy, so counts and shares are approximate.", "A shell's centre is the mean energy of the middle 80% of its filled states, over all its element's atoms, and its marks are the means around their 10% and 90% points. Its count includes its share of the bonds, so a formally empty shell has one too.", "Energies are from the Fermi level, and states are counted down to −12 eV, or −17 for Ge 4s and Ge 4p. A shell may have gaps between its marks, so its centre is a mean and needn't be a level. Weight in a distant band can pull a mark far out, and the centre too.", "Densities of states are of both spins, and are converged to about 5%, except beside narrow peaks and in dips. Those at the Fermi level are averaged over about 0.1 eV, so beside a steep edge they take in its tail.", "The rest of the states lies in shells that aren't named, such as most elements' outer s, or in no orbital, as between the atoms. Most metals' empty p shells aren't projected on, so their neighbours' counts and shares take in part of that weight.", "These states are calculated without spin–orbit coupling, which would split Ir 5d and Pt 5d."], "values": {"filled_shells": {"Ir 5d": {"electrons_per_atom": 8.1, "centre_eV": -3.21, "lower_mark_eV": -6.1, "upper_mark_eV": -1.2}, "Pt 5d": {"electrons_per_atom": 8.9, "centre_eV": -4.09, "lower_mark_eV": -6.4, "upper_mark_eV": -2.2}, "Ge 4s": {"electrons_per_atom": 1.5, "centre_eV": -8.9, "lower_mark_eV": -11.4, "upper_mark_eV": -2.8}, "Ge 4p": {"electrons_per_atom": 2.6, "centre_eV": -4.04, "lower_mark_eV": -8.2, "upper_mark_eV": -0.9}}, "states_at_the_fermi_level_per_eV_per_atom": 0.23, "mean_states_per_eV_per_atom_in_ranges_from_the_fermi_level": {"−1.5 to 0 eV": 0.41, "−0.3 to 0 eV": 0.24, "0 to 0.3 eV": 0.26, "0 to 1.5 eV": 0.32}, "shares_at_the_fermi_level_percent": {"Ge 4p": 47, "Ir 5d": 19, "Pt 5d": 18, "Ge 4s": 8, "the rest": 8}, "states_at_the_fermi_level_per_eV_per_atom_of_its_element": {"Ir 5d": 0.31, "Pt 5d": 0.14, "Ge 4s": 0.033, "Ge 4p": 0.19}}, "structure": {"cell": {"a": 12.179, "b": 3.471, "c": 6.26, "beta": 116.15}, "sites": [["Ir", "2a", 0, 0, 0], ["Pt", "4i", 0.2606, 0, 0.3058], ["Ge", "4i", 0.0874, 0, 0.4458], ["Ge", "4i", 0.3611, 0, 0.0334]], "relaxed_in": "r²SCAN", "starting_structure": "a calculated one from the Alexandria database"}, "ground_state": {"method": "r²SCAN", "program": "our DFT code", "energy_above_hull_meV_per_atom": 38, "magnetic_order": "none"}, "notes_on_the_results": {"notes": ["Within 1.5 eV of the Fermi level the density of states, per eV and atom and averaged over about 0.1 eV, is highest (0.57) at the lower end of that range. Within 1.5 eV of the Fermi level it is lowest (0.21) at −0.05 eV."]}, "run_times": {"this_property": ["Our DFT code, r²SCAN single point with density of states (7 atoms, 847 k-points, 4,800-point k-mesh for the density of states): 53 s on 16 vCPUs (AMD EPYC)."]}}